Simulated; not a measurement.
{"material": "amorphous Si₃₃H₂₈N₂₈C₁₁ at 2.725 g/cm³", "nominal_atomic_percent": {"C": 11.0, "H": 28.0, "N": 28.0, "Si": 33.0}, "how_its_cells_were_made": "Learned potentials (NEPs) cooled 6 melts of about 124 atoms (starting temperature 3800 to 4000 K) at 8.6 to 34 K/ps, at the stated density. Of several coolings of each, the amorphous one of lowest energy was annealed by the learned potential PET-MAD. The amorphous ones were 1 from NEP89 and 5 from the NEP fitted to PBEsol. VASP, in r²SCAN+rVV10 without spin, then relaxed each glass's atoms at 0 K. Springs hindered gas molecules from forming while it was hot. The density is an input. So fast a quench leaves far more dangling bonds than a real film has, and the composition may really crystallise or unmix.", "cell": "Number 2 of 6. One cell's values scatter about the glass's.", "atoms_in_the_cell": {"C": 13, "H": 34, "N": 34, "Si": 40}, "structure": {"method": "A learned potential's quench, last relaxed in r²SCAN+rVV10 by our DFT code.", "cubic_cell_side_angstrom": 10.294, "positions_angstrom": {"C": [[5.58, 1.45, 7.86], [9.36, 8.82, 4.87], [8.28, 8.05, 0.56], [3.17, 2.07, 2.63], [9.2, 8.55, 8.14], [4.23, 8.02, 4.8], [6.24, 3.0, 5.32], [8.35, 1.41, 4.04], [5.26, 0.63, 4.56], [6.25, 9.56, 2.57], [10.27, 2.68, 9.04], [2.32, 4.85, 3.54], [2.63, 6.51, 1.2]], "H": [[8.85, 9.89, 2.35], [4.72, 6.72, 2.79], [6.76, 6.48, 1.88], [0.38, 9.89, 2.25], [4.69, 2.04, 7.96], [4.6, 9.46, 6.95], [7.74, 6.27, 3.94], [4.37, 5.01, 5.49], [6.53, 5.65, 5.86], [2.49, 8.9, 9.91], [8.02, 6.82, 5.82], [0.83, 3.51, 5.6], [2.61, 5.52, 6.63], [1.92, 4.68, 4.54], [5.79, 3.0, 4.33], [3.39, 5.02, 3.62], [2.28, 7.64, 8.69], [8.43, 4.06, 7.4], [8.43, 8.27, 4.81], [4.71, 4.13, 2.61], [8.77, 7.57, 7.91], [0.95, 2.23, 9.12], [8.15, 7.79, 3.12], [3.44, 3.57, 5.23], [4.99, 0.28, 0.46], [5.25, 5.33, 1.01], [3.9, 9.76, 9.13], [4.25, 7.01, 4.43], [6.74, 8.54, 5.03], [4.42, 7.95, 5.88], [5.29, 7.09, 7.21], [10.06, 8.75, 7.51], [9.66, 8.97, 3.83], [5.76, 5.09, 3.68]], "N": [[1.59, 3.68, 0.73], [1.62, 8.69, 6.18], [3.31, 2.63, 5.59], [9.34, 5.31, 0.05], [2.44, 0.19, 4.78], [0.91, 3.53, 6.62], [0.23, 3.13, 3.1], [8.88, 1.88, 1.23], [10.19, 0.9, 6.28], [7.43, 0.12, 6.43], [2.97, 3.25, 8.48], [0.73, 0.53, 2.43], [4.02, 5.8, 9.19], [3.14, 9.41, 1.97], [7.39, 3.47, 9.75], [8.91, 4.4, 4.91], [7.95, 4.24, 2.35], [6.22, 2.17, 1.96], [2.12, 0.97, 7.53], [8.27, 2.65, 6.97], [2.46, 1.06, 0.06], [6.44, 9.03, 8.73], [10.16, 5.94, 2.55], [0.14, 0.03, 9.87], [1.24, 5.38, 8.83], [5.52, 4.42, 7.8], [1.51, 7.68, 3.87], [0.21, 6.26, 6.12], [0.5, 7.9, 0.67], [4.34, 3.23, 0.19], [5.19, 7.91, 0.58], [8.05, 0.89, 9.04], [6.78, 6.3, 9.3], [8.59, 5.06, 7.68]], "Si": [[1.58, 6.34, 2.79], [1.23, 5.3, 7.12], [6.68, 7.86, 9.98], [9.58, 6.69, 1.06], [2.45, 6.41, 9.54], [7.87, 8.81, 2.15], [5.61, 9.11, 4.28], [2.22, 8.25, 0.94], [3.56, 1.39, 4.37], [1.47, 0.1, 6.22], [4.33, 4.11, 9.01], [4.47, 6.51, 1.35], [9.4, 1.35, 9.98], [2.34, 0.67, 1.76], [6.95, 5.52, 2.96], [8.84, 0.2, 5.41], [5.07, 9.96, 8.26], [2.46, 2.55, 7.05], [1.79, 10.27, 9.07], [0.5, 7.75, 5.33], [4.67, 2.9, 1.83], [7.99, 5.09, 9.27], [5.63, 4.5, 6.09], [5.43, 6.11, 8.29], [9.73, 1.64, 2.72], [0.4, 4.3, 9.87], [9.45, 4.48, 3.22], [1.81, 3.44, 2.47], [8.88, 5.69, 6.13], [8.03, 2.94, 5.22], [9.73, 8.78, 9.9], [2.59, 8.76, 4.68], [4.85, 9.42, 1.37], [7.19, 2.24, 8.46], [6.06, 1.24, 6.08], [6.6, 1.0, 3.21], [7.82, 9.8, 8.02], [9.94, 2.33, 7.26], [2.74, 2.69, 10.12], [7.57, 2.99, 1.19]]}}, "density": {"method": "It's an input.", "g_per_cm3": 2.73}, "pressure": {"method": "The static pressure at that density, in r²SCAN+rVV10 by our DFT code.", "known_error": "It was within 1.5 GPa of VASP's in 19 films. It depends on the quench, and isn't a prediction of a deposited film's stress.", "gpa": 6.3}, "thermal_conductivity": {"method": "Calculated by the harmonic theory of Allen and Feldman, in r²SCAN+rVV10 without spin, by our plane-wave PAW DFT code. That relaxed the cell's atoms again at its volume, to 0.003 eV/Å, and found its force constants by perturbation theory, at 500 eV and the k-point (¼, ¼, ¼). They were interpolated to 4×4×4 wavevectors, with the long-ranged forces of the Born charges. A mode's diffusivity sums its couplings to the others by the heat flux, and we gave that sum's delta function a Gaussian's standard deviation of 1.9 meV, which is four spacings of the lower half of the modes. The modes have Bose–Einstein statistics, and the structure is frozen at every temperature. Anharmonicity, the long free paths of sound waves, any electrons' heat and a film's interfaces are left out.", "known_error": "It failed its check, and can read far too low. For 17 films of silicon nitride, silicon and carbon at room temperature, it gave a median 0.7 of the measured value, and 0.4 to 1.0 for eight in ten. It told them apart no better than one constant does. Hydrogenated silicon came out at a third of the measured value, and a bulk diamond-like carbon at under a tenth. Three carbon films read 0.8 to 1.5 at room temperature, and 0.4 to 0.9 at 100 K.", "cautions": ["Some of these results are doubtful; see the notes after them."], "at_300_k_w_per_m_k": 1.13, "along_x_y_and_z_at_300_k_w_per_m_k": [1.14, 1.15, 1.09], "by_temperature_w_per_m_k": {"100 K": 0.431, "150 K": 0.68, "200 K": 0.869, "250 K": 1.02, "300 K": 1.13, "400 K": 1.28, "500 K": 1.38, "600 K": 1.44}, "notes_on_the_results": {"cautions": ["In this cell, halving or doubling the Gaussian changes the value at 100 K by 16%."]}}, "dielectric_response": {"method": "Perturbation theory in r²SCAN+rVV10 by our DFT code, on a shifted 2×2×2 mesh, with the ions' part from the harmonic modes at Γ. One soft mode can dominate that part in a cell.", "known_error": "These weren't checked against measurements, and defect levels in a quenched cell's gap can inflate them. In 16 cells the electronic constant was a median 7% above that of a method in VASP, and the static one 11%.", "electronic_dielectric_constant": 4.7, "static_dielectric_constant": 8.71, "mean_born_charges_e": {"C": -1.99, "H": -0.17, "N": -2.56, "Si": 2.97}}, "run_times": ["r²SCAN+rVV10 relaxation, perturbation theory with a field and Allen–Feldman sums in our DFT code (121 atoms): 727 s on 16 vCPUs (AMD EPYC)."]}